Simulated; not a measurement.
{"formula": "Cr2SiO4", "space_group": "Fddd", "property": "relaxed structure and ground state", "method": {"name": "HSEsol", "program": "dft", "in_general": "The crystal is relaxed with density functional theory in a plane-wave PAW code, using HSEsol, a hybrid of PBEsol with a quarter of exact exchange at short range, with spin. DFT starts from a learned potential's guess (PET-MAD or PET-OMat) where that lies near the starting structure, and from the starting structure too where the guess goes far. A few collinear magnetic orders are tried wherever a moment survives, and the relaxation keeps the starting symmetry unless such an order lowers it. All this is at 0 K, for perfectly ordered crystals, without zero-point energy, spin–orbit coupling, a Hubbard U or long-range dispersion forces. Here r²SCAN relaxes each crystal first and searches its magnetic orders. HSEsol then relaxes it again on a coarser k-mesh, and its energy is corrected to the usual mesh by the change that r²SCAN shows between the two. In HSE06, where we tested it, that leaves an error of about 2 meV per atom in an insulator, and up to 20 in a metal. Where both functionals give a crystal no moments and a gap of over 0.15 eV, and r²SCAN shows that the coarser mesh displaces its structure, that is corrected in the same way.", "caveats": ["HSEsol keeps HSE06's screening length, which HSE06's authors chose partly by its agreement with 13 solids' measured band gaps, and this crystal may have been among them."]}, "values": {"volume_Å3_per_atom": 10.74, "density_g_per_cm3": 4.33, "formation_energy_eV_per_atom": -2.413, "band_gap_eV": 3.86, "least_direct_gap_eV": 3.92, "magnetic_order": "antiferromagnetic", "net_spin_moment_μB_per_formula_unit": 0.0, "largest_atomic_spin_moment_μB": 2.97}, "structure": {"origin_choice": 2, "cell": {"a": 5.631, "b": 9.65, "c": 11.065}, "sites": [["Cr", "16f", 0.125, 0.4836, 0.125], ["Si", "8a", 0.125, 0.125, 0.125], ["O", "32h", 0.045, 0.2707, 0.451]], "relaxed_in": "HSEsol", "starting_structure": "a measured one from the Crystallography Open Database", "before_relaxation": {"space_group": "Fddd", "origin_choice": 2, "cell": {"a": 5.701, "b": 9.585, "c": 11.165}, "sites": [["Cr", "16f", 0.125, 0.4815, 0.125], ["Si", "8a", 0.125, 0.125, 0.125], ["O", "32h", 0.0434, 0.2696, 0.4516]]}}, "measured": ["Measured at an unlisted temperature: a = 5.701 Å, b = 9.585 Å and c = 11.165 Å (Miletich et al., Physics and Chemistry of Minerals, 1999; COD 9006641). The relaxed volume is 1.4% smaller. In the measured cell, the relaxed fractional coordinates put every atom within 0.02 Å of its measured place."], "notes_on_the_results": {"notes": ["Relaxed Cr₂SiO₄: space group Fddd, 14 atoms in the primitive cell, 10.74 Å³ per atom, 4.33 g/cm³", "Neighbours: Cr has 6 O (2 at 1.98, 2 at 2.07 and 2 at 2.77 Å) and 1 Cr at 2.73 Å [CrO₄ square, angles 79 to 101°; 2 more O at 3.13 Å]. Si has 4 O at 1.62 Å [SiO₄ tetrahedron, angles 103 to 118°]. O has 1 Si at 1.62 Å and 3 Cr (1 at 1.98, 1 at 2.07 and 1 at 2.77 Å). The shortest Cr–Si distance is 3.13 Å and Si–Si 3.93 Å.", "Formation energy: −2.413 eV per atom, from antiferromagnetic bcc Cr (space group Im-3m), Si (space group Fd-3m) and O₂ molecules.", "Magnetism: antiferromagnetic, with no net moment. Spins are opposed in all of the Cr–Cr pairs at 2.73 Å and in all at 3.12 Å. The spins form alternating (011) layers, 1.6 to 2.1 Å apart. The moments within atomic spheres, whose radii are about 0.4 of each atom's shortest bond and so grow with it, are Cr ±2.97 μB. r²SCAN searched the magnetic orders from 19 collinear starts, and its best with opposed spins was then relaxed in HSEsol, as were parallel spins. In HSEsol it lies 157 meV per Cr below them. In r²SCAN itself, the best order with opposed spins lies 220 meV per Cr below parallel spins.", "r²SCAN had relaxed the crystal to 10.89 Å³ per atom.", "Band gap (HSEsol): 3.86 eV, indirect, from a point near k = (0.2, 1, 1) to Γ. The least direct gap is 3.92 eV, at Γ. On this structure r²SCAN's gap is 2.31 eV, and direct. Here k is in the reciprocal axes of the conventional cell."]}, "run_times": {"this_calculation": ["r²SCAN single point, 26 runs (spin-polarised): from 6 s (14 atoms, 45 k-points, light settings) to 41 s (28 atoms, 64 k-points, light settings) on 4 vCPUs, summing to 6.3 min.", "r²SCAN single point, 5 runs (spin-polarised): from 7 s (28 atoms, 24 k-points, light settings) to 15 s (28 atoms, 144 k-points) on 16 vCPUs, summing to 58 s.", "r²SCAN relaxation, 5 runs (spin-polarised): from 12 s (14 atoms, 4×4×4 k-mesh, 7 steps) to 42 s (28 atoms, 32 k-points, 5 steps) on 4 vCPUs, summing to 2.2 min.", "r²SCAN relaxation (28 atoms, 32 k-points, spin-polarised, 8 steps): 4 s on one H100 GPU.", "r²SCAN relaxation (28 atoms, 32 k-points, spin-polarised, 13 steps): 12 min on 4 vCPUs (Intel Xeon Platinum 8488C).", "HSEsol single point, 4 runs (14 atoms, 45 k-points, spin-polarised): 46 s to 2.0 min each on 16 vCPUs, summing to 4.8 min.", "PBEsol+U single point, 4 runs (14 atoms, 3×3×3 k-mesh, spin-polarised): 4 to 8 s each on 4 vCPUs, summing to 22 s.", "PBEsol+U search for the lowest filling of the orbitals, 2 runs (14 atoms, 3×3×3 k-mesh, spin-polarised, light settings): 12 to 17 s each on 4 vCPUs.", "HSEsol relaxation, 2 runs (14 atoms, 45 k-points, spin-polarised): 3.1 min (5 steps) and 5.2 min (6 steps) on 16 vCPUs (AMD EPYC).", "r²SCAN single point with band energies, 2 runs (14 atoms, 256 k-points, spin-polarised): 12 s (bands at 4 k-points) and 27 s (bands at 71 k-points) on 16 vCPUs.", "HSEsol single point with band energies (14 atoms, 45 k-points, bands at 2 k-points, spin-polarised): 1.8 min on 16 vCPUs (Intel Xeon).", "Together these used 5.8 vCPU-hours and 4 s of an H100."]}}